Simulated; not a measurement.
{"formula": "Y2IrCu", "space_group": "Fm-3m", "property": "optical response and colour of a metal", "method": {"name": "r²SCAN", "program": "dft", "known_error": "In our tests on 21 metals, its reflectance near 633 nm missed the measured one by 4 percentage points in the median, but by 19 to 28 in copper, TiN and AuAl₂, and in an earlier test by 38 in VN."}, "notes": ["The spectrum is that of independent particles, without local fields or spin–orbit coupling. The free electrons' damping isn't calculated, but taken as 0.1 eV. The transitions between bands are smeared by 0.1 eV, and their lifetimes, which would smooth peaks and dips, are left out.", "A reflectance is a flat surface's at normal incidence, and the colour is that of its mirror reflection in daylight. They and ε are means over polarisations. The film is free-standing and has that mean ε, and the sunlight is AM1.5G. The sphere is far smaller than the wavelength, and a value for a range is a mean over photon energy. The dip is the lowest clear local minimum from 390 to 750 nm, and its place is only rough.", "r²SCAN puts the filled d bands of Cu too high, so any transitions from them begin too low, in a true metal by some tenths of an eV.", "The lowest plasmon is taken as the first energy at which ε₁ rises through zero with an ε₂ under 2, or under 5 if that zero is sharp. The strongest peak of energy loss can lie far higher. Over 8 eV ε₁ often grazes zero, so the plasmon can be many eV wide, and another zero could have counted. Its energy hasn't been tested against measurement."], "caution": "The crystal's structure or ground state is in some doubt; see the notes after the results.", "values": {"unscreened_plasma_energy_of_free_electrons_eV": 5.08, "lowest_plasmon_eV": 10.72, "interband_onset_eV": null, "reflectance_percent": {"450 nm": 40, "550 nm": 36, "633 nm": 46, "650 nm": 47}, "permittivity_at_633_nm": {"ε1": -1.9, "ε2": 9.5}, "dip_in_reflectance": {"wavelength_nm": 560, "reflectance_percent": 36}, "interband_ε2": {"0.5 eV": 56, "0.75 eV": 62, "1 eV": 19, "1.25 eV": 11, "1.5 eV": 10, "2 eV": 8.7, "3 eV": 8.3, "5 eV": 14}, "plasmonic_quality_−ε1/ε2_at_633_nm": 0.21, "colour_CIELAB": {"L*": 69, "a*": 5, "b*": -1, "C*": 5}, "sunlight_absorbed_by_an_opaque_piece_percent": 42, "daylight_through_a_10_nm_film_percent": 43, "absorption_of_a_small_sphere_in_water_um2_per_um3": {"400 to 700 nm": 22, "700 to 1350 nm": 8.6}, "mean_interband_ε2_from_800_to_2500_nm": 30}, "structure": {"cell": {"a": 6.867}, "sites": [["Y", "8c", 0.25, 0.25, 0.25], ["Ir", "4a", 0, 0, 0], ["Cu", "4b", 0.5, 0.5, 0.5]], "relaxed_in": "r²SCAN", "starting_structure": "a calculated one from the Materials Project"}, "ground_state": {"method": "r²SCAN", "program": "dft", "energy_above_hull_meV_per_atom": 31, "magnetic_order": "none"}, "notes_on_the_results": {"notes": ["The mean ε₁ first rises through zero at 2.10 eV, but with an ε₂ of 8.3 that is too damped to count as a plasmon. The lowest zero that is sharp, or has little loss, is the plasmon at 10.72 eV.", "Up to 8 eV, the mean ε₂ of the transitions between bands has local peaks of 11 at 2.5 eV and 15 at 4.8 eV. It is already over 1 at 0.3 eV, the lowest energy that is looked at, so no onset is given. A clear window, in which it stays under 1 just above the plasmon, is looked for only where the plasmon lies under 5 eV.", "Between 0.5 and 5 eV, a small sphere of it in water absorbs with its most prominent peak at 2.06 eV, where its cross-section for each volume is 23 μm² per μm³ and ε is −0.72 + 8.5i. By 5 eV that cross-section has risen further, to 38. The sphere's plasmon needs ε₁ near −3.5 and a small ε₂.", "The remaining notes are on the crystal's structure and ground state.", "The crystal lies 31 meV per atom above another structure of this formula, one from Alexandria in space group P2_1/m."]}, "run_times": {"this_property": ["r²SCAN single point with independent-particle optics (4 atoms, 9×9×9 k-mesh, 69 bands, k·p interpolation between the k-points): 33 s on 4 vCPUs (Intel Xeon)."]}}